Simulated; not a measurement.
{"formula": "ScMn6Si6", "space_group": "P6/mmm", "property": "electric field gradients and quadrupole couplings", "method": {"name": "r²SCAN", "program": "dft", "known_error": "In our tests on 74 crystals, none a known magnet or with a U, 83 quadrupole couplings lay typically 10% from the measured ones, but small ones can be far off, and in four salts with nearly degenerate d orbitals Fe's Mössbauer splittings were mostly 1.6 to 3 times too large."}, "notes": ["The gradients are for atoms at rest. Vzz is the tensor's principal value of largest size. A coupling is the size of eQVzz/h, for the isotope's tabulated quadrupole moment Q (Stone, IAEA, INDC(NDS)-0833, 2021). A site's number counts its element's sites in the structure's order.", "The gradients are those of the magnetic state, whose order, uneven filling of the orbitals or slight distortion can give a site a gradient or an asymmetry that the structure's symmetry forbids. Where it makes a site's atoms differ, the largest is given. An NQR line leaves out the hyperfine field of that order, which would split it.", "The remaining notes are on the crystal's structure and ground state.", "r²SCAN can give a metal moments that are too large, or that the real one lacks, and can choose the wrong order."], "caution": "Some of these results are doubtful; see the notes after them.", "structure": {"cell": {"a": 4.992, "c": 7.818}, "sites": [["Sc", "1a", 0, 0, 0], ["Mn", "6i", 0.5, 0, 0.2502], ["Si", "2c", "1/3", "2/3", 0], ["Si", "2d", "1/3", "2/3", 0.5], ["Si", "2e", 0, 0, 0.3452]], "relaxed_in": "r²SCAN", "starting_structure": "a calculated one, made by putting other elements into a structure from the Materials Project or the Crystallography Open Database and relaxing it with the learned potential PET-OMat"}, "values": {"sites": {"Sc": {"Vzz_1e21_V_per_m2": -0.62, "asymmetry": 0.0, "Vzz_axis": "along c (towards a neighbouring Si)", "isotope": "45Sc", "quadrupole_coupling_size_MHz": 3.29, "highest_NQR_line_MHz": 0.706}, "Mn": {"Vzz_1e21_V_per_m2": -6.14, "asymmetry": 0.66, "isotope": "55Mn", "quadrupole_coupling_size_MHz": 49.0, "highest_NQR_line_MHz": 13.7}, "Si1": {"Vzz_1e21_V_per_m2": -5.03, "asymmetry": 0.0}, "Si2": {"Vzz_1e21_V_per_m2": -7.16, "asymmetry": 0.0}, "Si3": {"Vzz_1e21_V_per_m2": -2.73, "asymmetry": 0.0}}}, "ground_state": {"method": "r²SCAN", "program": "dft", "energy_above_hull_meV_per_atom": 2, "magnetic_order": "antiferromagnetic"}, "notes_on_the_results": {"notes": ["At Mn, Si1, Si2 and Si3, a coarser mesh of k-points may change the gradient by up to a quarter, or by 0.04 × 10²¹ V/m² where it is small."]}, "run_times": {"this_property": ["r²SCAN single point with electric field gradients, 2 runs (26 atoms, spin-polarised): 17 s (243 k-points) and 25 s (484 k-points) on 16 vCPUs (AMD EPYC)."]}}